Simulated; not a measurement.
{"formula": "Ba3Bi2", "space_group": "P-3m1", "property": "spin–orbit splittings at the band edges", "method": {"name": "r²SCAN with spin–orbit coupling", "program": "dft", "known_error": "In our tests on 11 semiconductors with no atom heavier than tellurium, r²SCAN's split-off energies were typically 5% under the measured ones (in Carrier and Wei, arXiv:cond-mat/0403409), while its gaps are usually too narrow, and its spin splittings have had only one test against measurement (Sakano et al., arXiv:1205.3005)."}, "notes": ["The bands, and so the gap, were made self-consistent with spin–orbit coupling, with no atom moved.", "The crystal has an inversion, which with time reversal keeps every level twofold, so no band's spins are split.", "The remaining notes are on the crystal's structure and ground state.", "The ground state's two gaps alone don't show whether spin–orbit coupling has inverted the bands.", "Without spin–orbit coupling, the gap in r²SCAN+rVV10 of a compound of Pb, Bi or Po can be far wider than the real one, as it is in PbTe and Bi₂Te₃.", "With spin–orbit coupling a gap in r²SCAN+rVV10 is usually too narrow, unless the bands are inverted, so it needn't be nearer the real one than the gap without."], "caution": "Some of these results are doubtful; see the notes after them.", "structure": {"cell": {"a": 5.972, "c": 7.439}, "sites": [["Ba", "1a", 0, 0, 0], ["Ba", "2d", "1/3", "2/3", 0.304], ["Bi", "2d", "1/3", "2/3", 0.7882]], "relaxed_in": "r²SCAN+rVV10", "starting_structure": "a calculated one from the Open Quantum Materials Database"}, "values": {"r²SCAN_gap_without_the_coupling_eV": 0.43, "r²SCAN_gap_with_the_coupling_eV": 0.26, "valence_top_at": "Γ", "conduction_bottom_at": "K", "valence_spin_splitting_meV": 0, "valence_spin_splitting_coefficient_α_eV_Å": 0, "conduction_spin_splitting_meV": 0, "conduction_spin_splitting_coefficient_α_eV_Å": 0}, "ground_state": {"method": "r²SCAN+rVV10", "program": "dft", "energy_above_hull_meV_per_atom": 21, "magnetic_order": "none"}, "notes_on_the_results": {"notes": ["In so narrow a gap the coupling may have inverted the bands, which this calculation doesn't check.", "Without the coupling, the valence edge at Γ has three levels within 1.06 eV. With it, the second pair of levels there lies 863 meV lower than the first, and the third 1.64 eV lower. The closest fit to one threefold level has a split-off energy of 961 meV. That doesn't count as a value, since levels so far apart may be unrelated, and fit by chance.", "Without the coupling, the conduction edge isn't a threefold level that lies clear of the other bands, so it gets no split-off energy.", "The remaining notes are on the crystal's structure and ground state.", "The crystal lies 21 meV per atom above another structure of this formula, one built by analogy with a form of Ba₃P₂, in space group I-42d."]}, "run_times": {"this_property": ["r²SCAN single point, 2 runs (5 atoms): 5 s (48 k-points) and 9 s (240 k-points) on 4 vCPUs (AMD EPYC).", "r²SCAN single point with band energies, 2 runs (5 atoms, 135 k-points): 6 s (bands at 6 k-points) and 15 s (bands at 75 k-points) on 4 vCPUs (AMD EPYC).", "r²SCAN+SOC single point with band energies (5 atoms, 100 k-points, with a search for the band edges over many further k-points): 6 s on 16 vCPUs (AMD EPYC).", "Together these used 3.9 vCPU-minutes."]}}